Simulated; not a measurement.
{"material": "amorphous Al₀.₇Ti₀.₃O₁.₆₅ on monolayer WS₂", "family": "amorphous insulators on monolayer channels", "design": {"channel": "WS2", "host": "Al", "guest": "Ti", "share": 0.3, "nitrogen": 0}, "what": "one cell of amorphous Al₀.₇Ti₀.₃O₁.₆₅", "formula": "Al30Ti13O71", "method": "Quenched from the melt with the learned potential PET-MAD, which also gave the vibrations, and relaxed with its cell in r²SCAN (our DFT code). The gap with vibrations is from one snapshot, so its difference from the gap at rest is noisy. A gap is at Γ. It passes over one filled level for every 20 anions, and up to as many empty ones that are spread over fewer than ten atoms. The optical permittivity is from r²SCAN in VASP.", "check_against_measurements": {"summary": "This method failed its check, against 20 barriers for holes by photoemission on MoS₂ and WS₂ of one or more layers. A change of insulator was 1.31 eV off (root mean square), where 0.5 was allowed and predicting no change gives 1.28. The values were 1.0 eV off, and the worst, one each of TiO₂ and ZnO, 2.5 eV. Three changes of channel on silica were 0.95 eV off, against 0.57. Six conduction edges by internal photoemission were from 0.4 eV too low to 1.4 eV too high. These figures are from before hydrogen was tethered to the anions in the melt. The channel's gap, which the barrier for electrons subtracts, is unchecked, as are the density, the permittivity and the bonds.", "properties": {}}, "caveats": ["By our own rule, a cell is partly crystallised if its cations' strongest Bragg peak is over half a perfect crystal's. Glassy ones have 0.15 to 0.4 of it, and some lie between.", "The hybrid's gaps of these glasses can miss those of real films by about 2 eV either way. Silica's is 9.9 eV against a measured 8.9 (Afanas'ev and Stesmans, 2000)."], "quench_ps": 15.0, "partly_crystallised": false, "density_g_cm3": 3.197, "optical_permittivity_zz": 3.33, "gap_ev": {"r2scan": 3.371, "hse06": 4.678, "dielectric_dependent_pbe0": 5.969, "dielectric_dependent_pbe0_with_vibrations": 5.902}, "cations": {"Al": {"anions_around": 4.5, "median_bond_angstrom": 1.803}, "Ti": {"anions_around": 5.385, "median_bond_angstrom": 1.963}}, "largest_force_left_ev_angstrom": 0.045, "structure_from_learned_potential": {"lattice_angstrom": [[11.033, 0.0, 0.0], [0.0, 11.033, 0.0], [0.0, 0.0, 11.033]], "sites_fractional": [["Ti", 0.4738, 0.3118, 0.9773], ["Al", 0.755, 0.8446, 0.9853], ["Al", 0.0137, 0.3354, 0.0022], ["Al", 0.0272, 0.6179, 0.3339], ["Al", 0.9216, 0.9442, 0.1557], ["O", 0.7241, 0.1025, 0.3757], ["O", 0.4804, 0.4818, 0.3073], ["O", 0.6725, 0.5116, 0.8969], ["Al", 0.5695, 0.4975, 0.7704], ["O", 0.3291, 0.0235, 0.013], ["O", 0.2917, 0.7493, 0.6381], ["O", 0.3457, 0.8819, 0.4399], ["Al", 0.806, 0.1633, 0.7226], ["O", 0.8958, 0.4623, 0.5894], ["O", 0.4557, 0.0959, 0.5651], ["O", 0.413, 0.2395, 0.1296], ["O", 0.5316, 0.6984, 0.5124], ["O", 0.6656, 0.6324, 0.3379], ["O", 0.1168, 0.2886, 0.5513], ["Al", 0.188, 0.9528, 0.0525], ["O", 0.0698, 0.8871, 0.5734], ["Al", 0.6463, 0.4559, 0.2989], ["Al", 0.7759, 0.7308, 0.2504], ["Al", 0.8422, 0.0802, 0.4769], ["O", 0.8864, 0.851, 0.2832], ["O", 0.0932, 0.5589, 0.6031], ["Ti", 0.2224, 0.9037, 0.5753], ["O", 0.7802, 0.0248, 0.1444], ["O", 0.911, 0.6082, 0.9796], ["Al", 0.1156, 0.3758, 0.2632], ["O", 0.5559, 0.0461, 0.1409], ["Ti", 0.4891, 0.2057, 0.6781], ["Al", 0.5432, 0.7427, 0.3564], ["O", 0.7204, 0.7302, 0.0929], ["O", 0.7759, 0.3156, 0.7614], ["O", 0.1089, 0.2201, 0.2763], ["O", 0.4214, 0.8821, 0.7983], ["Ti", 0.1207, 0.0709, 0.3191], ["O", 0.1038, 0.4211, 0.9004], ["Ti", 0.327, 0.551, 0.348], ["O", 0.4063, 0.7064, 0.2702], ["Al", 0.0445, 0.0983, 0.8623], ["O", 0.9042, 0.6183, 0.2303], ["Al", 0.4236, 0.3285, 0.2657], ["Al", 0.0412, 0.4189, 0.5348], ["O", 0.6562, 0.0995, 0.7233], ["O", 0.6164, 0.858, 0.6815], ["O", 0.8386, 0.9283, 0.5442], ["O", 0.1198, 0.8754, 0.3529], ["Al", 0.1886, 0.5609, 0.9144], ["Al", 0.9695, 0.8687, 0.4368], ["O", 0.6609, 0.97, 0.941], ["O", 0.942, 0.7298, 0.7148], ["O", 0.5183, 0.3508, 0.8079], ["O", 0.6481, 0.2388, 0.9839], ["O", 0.8359, 0.207, 0.5703], ["Al", 0.3555, 0.6935, 0.0978], ["Ti", 0.5743, 0.1918, 0.4202], ["O", 0.1869, 0.6573, 0.3119], ["O", 0.651, 0.4951, 0.6398], ["O", 0.258, 0.8217, 0.1223], ["O", 0.2528, 0.0213, 0.6902], ["O", 0.7748, 0.6846, 0.5751], ["O", 0.3191, 0.5383, 0.5048], ["O", 0.0733, 0.9971, 0.1579], ["Ti", 0.9581, 0.7315, 0.893], ["O", 0.6039, 0.2757, 0.566], ["O", 0.2171, 0.0742, 0.4769], ["Al", 0.7381, 0.357, 0.9084], ["Al", 0.6506, 0.0001, 0.2704], ["Al", 0.3134, 0.0042, 0.8439], ["O", 0.6481, 0.8439, 0.2938], ["O", 0.27, 0.5778, 0.045], ["O", 0.3293, 0.2685, 0.6697], ["O", 0.5959, 0.2967, 0.2889], ["O", 0.9744, 0.0423, 0.3956], ["O", 0.1158, 0.6986, 0.8846], ["Al", 0.2021, 0.1726, 0.6155], ["Ti", 0.26, 0.8264, 0.3003], ["Al", 0.3734, 0.0566, 0.4173], ["Ti", 0.793, 0.816, 0.67], ["O", 0.4021, 0.221, 0.3827], ["O", 0.4981, 0.6916, 0.0319], ["O", 0.7773, 0.7879, 0.8406], ["Ti", 0.2272, 0.338, 0.8012], ["O", 0.2983, 0.023, 0.2592], ["O", 0.7157, 0.4932, 0.1534], ["O", 0.0283, 0.1835, 0.992], ["O", 0.2662, 0.5125, 0.7736], ["O", 0.9059, 0.0685, 0.7933], ["O", 0.9688, 0.7026, 0.4541], ["Al", 0.7541, 0.3702, 0.5896], ["Al", 0.6643, 0.5877, 0.5078], ["Al", 0.243, 0.5927, 0.6359], ["Ti", 0.4661, 0.7613, 0.6726], ["O", 0.5212, 0.0326, 0.3619], ["O", 0.5003, 0.4506, 0.0449], ["O", 0.0277, 0.4225, 0.1398], ["O", 0.7204, 0.445, 0.4391], ["O", 0.9144, 0.8637, 0.0148], ["O", 0.3138, 0.2981, 0.9251], ["O", 0.1485, 0.9747, 0.8979], ["Al", 0.884, 0.5098, 0.1079], ["Al", 0.6726, 0.0939, 0.0451], ["O", 0.272, 0.409, 0.2723], ["O", 0.4503, 0.1035, 0.8225], ["Al", 0.9397, 0.6226, 0.5953], ["Ti", 0.6189, 0.5847, 0.04], ["Al", 0.4006, 0.0805, 0.143], ["Ti", 0.5714, 0.9795, 0.7967], ["O", 0.4873, 0.633, 0.7577], ["O", 0.0482, 0.4635, 0.3785], ["O", 0.1318, 0.1993, 0.7681], ["O", 0.8603, 0.3791, 0.0025]]}, "structure_after_r2scan": {"lattice_angstrom": [[11.038, -0.005, -0.0], [-0.005, 10.961, 0.046], [-0.0, 0.046, 11.025]], "sites_fractional": [["Ti", 0.4725, 0.313, 0.9776], ["Al", 0.7559, 0.8446, 0.9846], ["Al", 0.0135, 0.3345, 0.0031], ["Al", 0.0286, 0.6191, 0.3339], ["Al", 0.9219, 0.9461, 0.1552], ["O", 0.7269, 0.1063, 0.3737], ["O", 0.4814, 0.4831, 0.3074], ["O", 0.6713, 0.5126, 0.8962], ["Al", 0.5679, 0.4984, 0.7702], ["O", 0.3279, 0.0229, 0.012], ["O", 0.2897, 0.7489, 0.6344], ["O", 0.351, 0.8807, 0.4392], ["Al", 0.8041, 0.1625, 0.7238], ["O", 0.8955, 0.4604, 0.589], ["O", 0.4541, 0.0936, 0.5671], ["O", 0.4113, 0.2393, 0.1298], ["O", 0.5316, 0.697, 0.5115], ["O", 0.6664, 0.6326, 0.3374], ["O", 0.1121, 0.2833, 0.5497], ["Al", 0.1874, 0.9517, 0.0524], ["O", 0.0653, 0.8888, 0.5782], ["Al", 0.6475, 0.4574, 0.2981], ["Al", 0.7772, 0.7318, 0.2508], ["Al", 0.8429, 0.0816, 0.4765], ["O", 0.8889, 0.8516, 0.2835], ["O", 0.0932, 0.5561, 0.6035], ["Ti", 0.2182, 0.9035, 0.571], ["O", 0.7807, 0.0271, 0.1445], ["O", 0.9119, 0.6103, 0.9796], ["Al", 0.1171, 0.3768, 0.263], ["O", 0.5553, 0.0455, 0.1409], ["Ti", 0.4875, 0.2048, 0.6781], ["Al", 0.5444, 0.7443, 0.3566], ["O", 0.7207, 0.7311, 0.0937], ["O", 0.7744, 0.3152, 0.7627], ["O", 0.1135, 0.22, 0.2733], ["O", 0.4197, 0.8808, 0.7965], ["Ti", 0.1229, 0.0705, 0.3191], ["O", 0.1037, 0.4206, 0.9006], ["Ti", 0.3286, 0.5505, 0.3495], ["O", 0.4079, 0.7076, 0.2691], ["Al", 0.0425, 0.0975, 0.8631], ["O", 0.9055, 0.6192, 0.2306], ["Al", 0.4246, 0.3297, 0.2637], ["Al", 0.0402, 0.4165, 0.5348], ["O", 0.6538, 0.1004, 0.725], ["O", 0.6151, 0.8571, 0.681], ["O", 0.8365, 0.9286, 0.5433], ["O", 0.1246, 0.8766, 0.3626], ["Al", 0.1884, 0.561, 0.9137], ["Al", 0.9696, 0.8696, 0.4382], ["O", 0.6598, 0.9693, 0.9414], ["O", 0.9402, 0.7276, 0.7148], ["O", 0.5149, 0.352, 0.809], ["O", 0.6466, 0.2396, 0.9835], ["O", 0.8342, 0.207, 0.5715], ["Al", 0.3557, 0.6935, 0.0969], ["Ti", 0.5767, 0.195, 0.4188], ["O", 0.1886, 0.6582, 0.3125], ["O", 0.6504, 0.495, 0.6405], ["O", 0.2581, 0.8212, 0.1236], ["O", 0.2505, 0.0188, 0.6883], ["O", 0.7755, 0.6839, 0.5735], ["O", 0.3194, 0.5347, 0.5061], ["O", 0.0751, 0.9941, 0.1602], ["Ti", 0.9604, 0.7331, 0.8919], ["O", 0.6026, 0.2754, 0.5668], ["O", 0.2192, 0.0746, 0.4756], ["Al", 0.7381, 0.358, 0.9096], ["Al", 0.6522, 0.0027, 0.2704], ["Al", 0.311, 0.0022, 0.8423], ["O", 0.6503, 0.8455, 0.2946], ["O", 0.2702, 0.5774, 0.0441], ["O", 0.3271, 0.2689, 0.669], ["O", 0.5963, 0.298, 0.2849], ["O", 0.9754, 0.0437, 0.396], ["O", 0.118, 0.7007, 0.8822], ["Al", 0.2017, 0.1714, 0.6157], ["Ti", 0.2631, 0.8266, 0.3016], ["Al", 0.376, 0.0567, 0.4179], ["Ti", 0.792, 0.8148, 0.6701], ["O", 0.4049, 0.2227, 0.3831], ["O", 0.4979, 0.6933, 0.0298], ["O", 0.7767, 0.7885, 0.8403], ["Ti", 0.2277, 0.337, 0.8019], ["O", 0.301, 0.0223, 0.2601], ["O", 0.7172, 0.494, 0.1529], ["O", 0.0262, 0.1812, 0.9934], ["O", 0.2664, 0.5122, 0.7741], ["O", 0.9042, 0.0668, 0.7942], ["O", 0.971, 0.7029, 0.4547], ["Al", 0.7532, 0.3697, 0.5911], ["Al", 0.6641, 0.587, 0.5076], ["Al", 0.2427, 0.5916, 0.6355], ["Ti", 0.4644, 0.7622, 0.669], ["O", 0.5246, 0.035, 0.3641], ["O", 0.5016, 0.4509, 0.0482], ["O", 0.0284, 0.4226, 0.1396], ["O", 0.7189, 0.4431, 0.4395], ["O", 0.9146, 0.8657, 0.0148], ["O", 0.3119, 0.2969, 0.9282], ["O", 0.1469, 0.9734, 0.898], ["Al", 0.8847, 0.5106, 0.1081], ["Al", 0.6717, 0.0936, 0.0446], ["O", 0.2734, 0.4099, 0.271], ["O", 0.448, 0.1022, 0.8224], ["Al", 0.9396, 0.6209, 0.5951], ["Ti", 0.6192, 0.5864, 0.0397], ["Al", 0.4002, 0.0798, 0.1411], ["Ti", 0.5697, 0.9776, 0.797], ["O", 0.4836, 0.6329, 0.7558], ["O", 0.0489, 0.4632, 0.3783], ["O", 0.1317, 0.1981, 0.7693], ["O", 0.8608, 0.3801, 0.0023]]}, "run_times": ["r²SCAN and HSE06 on the channel in our DFT code, 2 runs (3 to 12 atoms): 22 to 28 s each on 16 vCPUs (AMD EPYC, Intel Xeon).", "melt, quench and vibrations of the glass with PET-MAD, 6 runs (114 atoms): 2,612 to 3,048 s each on 4 vCPUs (AMD EPYC).", "r²SCAN relaxation of the glass in our DFT code, 6 runs (114 atoms): 104 to 600 s each on 16 vCPUs (AMD EPYC, Intel Xeon).", "levels of the glass in our DFT code, once with HSE06 and twice with dielectric-dependent PBE0, 6 runs (114 atoms): 201 to 953 s each on 16 vCPUs (AMD EPYC).", "melt and quench of the film with PET-MAD, 16 runs (142 atoms): 2,264 to 2,552 s each on 4 vCPUs (AMD EPYC).", "relaxation of the sheet on the film with PET-MAD and D3, 16 runs (178 atoms): 269 to 775 s each on 4 vCPUs (AMD EPYC, Intel Xeon).", "r²SCAN+rVV10 relaxation of the stack in our DFT code, 16 runs (178 atoms): 60 to 148 s each on 16 vCPUs (AMD EPYC, Intel Xeon)."]}